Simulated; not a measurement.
{"formula": "SeI3", "space_group": "C2/m", "property": "spin–orbit splittings at the band edges", "method": {"name": "r²SCAN with spin–orbit coupling", "program": "dft", "known_error": "In our tests on 11 semiconductors with no atom heavier than tellurium, r²SCAN's split-off energies were typically 5% under the measured ones (in Carrier and Wei, arXiv:cond-mat/0403409), while its gaps are usually too narrow, and its spin splittings have had only one test against measurement (Sakano et al., arXiv:1205.3005)."}, "notes": ["The bands, and so the gap, were made self-consistent with spin–orbit coupling, with no atom moved.", "The crystal has an inversion, which with time reversal keeps every level twofold, so no band's spins are split.", "Coordinates of k are in the reciprocal axes of the conventional cell.", "The remaining notes are on the crystal's structure and ground state.", "The gap of a halide in r²SCAN+rVV10 is typically 25 to 35% too narrow, by our tests."], "structure": {"cell": {"a": 15.546, "b": 9.288, "c": 4.525, "beta": 98.89}, "sites": [["Se", "4i", 0.0757, 0, 0.1029], ["I", "4i", 0.3093, 0, 0.4537], ["I", "8j", 0.1228, 0.2368, 0.8212]], "relaxed_in": "r²SCAN+rVV10", "starting_structure": "a calculated one from the Open Quantum Materials Database"}, "values": {"r²SCAN_gap_without_the_coupling_eV": 1.31, "r²SCAN_gap_with_the_coupling_eV": 1.24, "valence_top_at": "zone-boundary point k = (0.5, 0.5, −0.5)", "conduction_bottom_at": "near k = (0.39, 0.01, −0.1)", "valence_spin_splitting_meV": 0, "valence_spin_splitting_coefficient_α_eV_Å": 0, "conduction_spin_splitting_meV": 0, "conduction_spin_splitting_coefficient_α_eV_Å": 0}, "ground_state": {"method": "r²SCAN+rVV10", "program": "dft", "energy_above_hull_meV_per_atom": 0, "magnetic_order": "none"}, "notes_on_the_results": {"notes": ["Without the coupling, neither edge is a threefold level that lies clear of the other bands, so no split-off energy is given.", "The remaining notes are on the crystal's structure and ground state.", "The crystal's relaxation began in space group Cm with 8 atoms in the primitive cell, and ended within 0.03 Å of the higher symmetry of space group C2/m."]}, "run_times": {"this_property": ["r²SCAN single point, 2 runs (8 atoms): 23 s (36 k-points) and 44 s (112 k-points) on 4 vCPUs (Intel Xeon).", "r²SCAN single point with band energies, 2 runs (8 atoms, 36 k-points): 28 s (bands at 33 k-points) and 56 s (bands at 80 k-points) on 4 vCPUs (Intel Xeon).", "r²SCAN+SOC single point with band energies (8 atoms, 36 k-points, with a search for the band edges over many further k-points): 19 s on 16 vCPUs (Intel Xeon).", "Together these used 15 vCPU-minutes."]}}